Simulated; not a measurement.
{"material": "amorphous SiO₂/largely crystalline HfO₂ with an oxide layer of 75% Ta and 25% Sc", "family": "dipole layers between amorphous silica and largely crystalline hafnia", "design": {"dopant": "Sc", "codopant": "Ta", "share": 75}, "added_cations_1e14_per_cm2": {"Sc": 1.81, "Ta": 5.44}, "method": "Learned potentials made this structure. NEP89 quenched the two films, and PET-MAD relaxed them, and then, with every mass set to 25 u, melted the middle of the stack at 5000 K, held it at 3200 K for 4.5 ps, cooled it to 1400 K in 9 ps and then to 100 K, and relaxed it. r²SCAN at 500 eV (PAW, Γ point, dipole correction) then relaxed it for up to 12 steps, towards 0.12 eV/Å. Atoms tagged 0 stayed where the potentials put them, and those tagged 2 moved as one body. The undoped stacks' and crystalline oxides' values were calculated beforehand in the DFT code, with the same PAW files. A threshold shift is the vacuum step of a blank, which is the same stack with a layer of HfO₂, less this stack's.", "check_against_measurements": "This method missed its check: for six elements, differences between mean shifts were 0.32 V off, where 0.25 was allowed and predicting no change gives 0.44. That supports a large change's direction, and not its size. The other quantities are unchecked. Measured with Sc alone, in other stacks: −0.05 V for a whole film of its oxide, with fixed charge taken out (Adachi et al., ECS Transactions 11(4), 157, 2007).", "limits": "There is no silicon channel, gate metal or fixed charge, and the layer was put at the interface by hand. The potentials have no explicit long-range electrostatics. PET-MAD's energies favour large dipoles more than r²SCAN's do, so it probably exaggerates differences between layers. The slab's free faces can set its gap. The melt's height is fixed by an assumed volume for each oxide, which the added thickness mostly repeats.", "note": "This is one small glass. Its step scatters from glass to glass by 0.6 to 1.2 V, depending on the layer, so only the mean of many is a prediction. A state's shares are as the DFT code divides it among the atoms, and another division would give other shares.", "zero_of_the_shifts": "The blank only adds HfO₂ to HfO₂, which should shift nothing, yet its vacuum step lies 0.26 ± 0.05 V from that of the stack with no layer, for an unknown cause. So the zero of these shifts is unsure by about that much, and those from the blank were mostly more negative than the measured ones. This layer's mean shift is negative from the blank and positive from the stack with no layer, so the calculation doesn't show which way it moves a threshold.", "threshold_shift_of_all_cells_V": {"mean": -0.075, "standard_error": 0.071, "cells": 124, "mean_from_the_stack_with_no_layer": 0.193}, "r2SCAN": {"vacuum_step_hafnia_less_silica_eV": -2.09, "slab_gap_eV": 4.043, "highest_filled_state_shares": {"Si": 0.01, "O": 0.96, "Hf": 0.02, "Sc": 0.0, "Ta": 0.01}, "lowest_empty_state_shares": {"Si": 0.0, "O": 0.38, "Hf": 0.23, "Sc": 0.05, "Ta": 0.34}, "threshold_shift_V": 0.224, "largest_force_left_eV_per_angstrom": 0.708, "dopants": {"Sc": {"effective_coordination_number": 4.76, "oxygen_bond_angstrom": 2.067, "share_of_its_oxygens_on_Si": 0.27, "share_of_its_oxygens_on_Hf": 0.64}, "Ta": {"effective_coordination_number": 4.87, "oxygen_bond_angstrom": 1.929, "share_of_its_oxygens_on_Si": 0.33, "share_of_its_oxygens_on_Hf": 0.52}}, "Si_O_Si_bridges": 41, "oxygens_on_one_Si": 14, "O_O_bonds": 0}, "structure_from_the_learned_potentials": {"cell_angstrom": [10.5, 10.5, 30.0], "elements": "Si O O O O Si O Si O O O O O O O O Si O O O O Si Si O Si Si Si Si O O O O O O O O O Si O O O Si Si O O O Si O Si Si Si Si O O Si O O O O O O O Si Si O O Si Si O Si O O O O O O O Hf O O O O O O Hf Hf Hf Hf Hf Hf Hf O O Hf Hf Hf Hf Hf Hf Hf Hf Hf Hf O O O O O Hf O O O Hf O O Hf O O O O O O O O O O O O O Hf O O Hf O O O O O Hf O O O O O O O O O Sc O O O Ta O O Ta O Ta O O Sc O O Ta Ta O O O Ta O", "tags": "00000110011001011111111110001000100000011011111001110100100101001111111022111212111212111222212111111221221221112122111222122212221122221112211211111111111111111111111111", "positions_angstrom": [[9.438, 1.567, 7.625], [3.667, 6.087, 7.784], [10.252, 8.343, 6.004], [7.912, 2.169, 7.778], [0.241, 3.894, 8.906], [2.042, 5.763, 11.763], [5.236, 0.851, 14.317], [0.986, 3.529, 7.533], [6.335, 0.138, 7.539], [7.032, 5.726, 11.834], [5.528, 7.907, 12.082], [3.45, 8.221, 9.308], [4.907, 9.695, 5.648], [0.926, 1.976, 11.307], [9.073, 8.654, 8.504], [2.1, 4.163, 12.106], [0.641, 3.367, 12.113], [7.011, 0.503, 11.247], [1.434, 5.912, 10.255], [2.679, 0.679, 13.342], [3.462, 6.453, 12.125], [6.323, 6.948, 11.02], [8.382, 0.225, 12.064], [1.042, 6.419, 12.815], [0.002, 5.153, 9.899], [6.342, 1.71, 7.895], [2.511, 9.424, 8.718], [1.383, 8.343, 6.208], [0.628, 9.281, 13.076], [2.467, 2.821, 7.655], [5.47, 8.047, 7.588], [5.261, 2.635, 7.078], [7.436, 3.986, 14.05], [9.355, 0.16, 6.844], [1.267, 4.969, 6.859], [10.402, 2.577, 6.769], [9.43, 6.233, 9.244], [3.481, 10.419, 6.059], [10.253, 1.352, 9.019], [1.682, 10.282, 9.856], [5.339, 6.486, 9.793], [2.72, 5.62, 6.538], [5.845, 7.315, 15.699], [10.099, 4.355, 11.275], [5.83, 1.903, 9.439], [5.098, 4.535, 13.006], [4.065, 1.497, 13.388], [7.583, 8.795, 6.259], [6.082, 9.27, 6.724], [6.072, 1.81, 11.036], [4.274, 7.547, 13.032], [8.997, 7.695, 9.814], [2.229, 6.995, 5.774], [9.669, 0.085, 11.066], [9.071, 9.065, 6.915], [2.196, 9.582, 5.489], [10.356, 5.726, 16.057], [1.453, 8.596, 7.814], [3.56, 4.339, 5.871], [7.462, 7.808, 10.285], [3.37, 10.364, 7.7], [9.9, 7.904, 11.15], [4.518, 7.212, 8.597], [3.714, 2.834, 6.558], [6.315, 2.533, 16.842], [8.384, 9.277, 12.786], [9.774, 8.43, 12.707], [6.669, 4.35, 12.638], [7.463, 0.497, 18.751], [0.439, 0.769, 10.341], [4.679, 1.694, 11.896], [3.457, 1.497, 5.628], [0.279, 9.702, 22.484], [3.784, 1.928, 22.692], [8.849, 3.625, 16.462], [0.187, 10.445, 15.372], [1.987, 8.627, 20.888], [7.282, 0.456, 24.073], [10.221, 0.376, 18.341], [7.278, 9.702, 22.486], [3.886, 2.785, 18.798], [5.548, 3.163, 20.787], [1.537, 8.093, 15.446], [5.53, 6.863, 24.504], [7.299, 4.6, 20.347], [3.782, 0.454, 24.072], [7.226, 9.681, 20.313], [3.825, 4.227, 20.32], [0.28, 4.527, 20.399], [2.03, 8.293, 22.969], [9.031, 3.046, 22.988], [9.029, 4.42, 24.458], [2.032, 1.606, 24.508], [5.352, 7.053, 18.995], [5.531, 8.293, 22.968], [0.299, 9.76, 20.249], [2.738, 1.282, 17.637], [6.031, 0.354, 15.985], [5.738, 1.927, 18.862], [0.326, 4.114, 17.113], [3.781, 9.765, 20.388], [7.28, 5.712, 24.083], [3.78, 5.713, 24.083], [1.728, 6.046, 20.904], [9.03, 6.862, 24.504], [5.529, 9.667, 24.436], [7.435, 3.035, 19.1], [2.028, 4.42, 24.457], [5.532, 3.044, 22.989], [1.695, 2.764, 16.814], [8.053, 0.656, 15.941], [3.536, 5.756, 18.993], [0.28, 5.712, 24.082], [2.24, 0.313, 19.434], [3.778, 4.452, 22.504], [0.281, 0.456, 24.072], [9.189, 0.506, 20.766], [7.14, 8.11, 18.988], [0.894, 5.549, 18.56], [0.279, 4.454, 22.502], [5.53, 4.421, 24.457], [7.281, 4.454, 22.502], [3.608, 8.248, 19.047], [0.281, 1.931, 22.693], [9.033, 9.665, 24.437], [2.029, 6.862, 24.502], [6.176, 8.901, 15.588], [3.781, 7.176, 22.687], [0.28, 7.176, 22.685], [9.031, 8.291, 22.969], [9.004, 5.704, 20.006], [9.084, 3.288, 20.939], [2.032, 3.045, 22.989], [9.032, 1.605, 24.51], [7.28, 7.175, 22.686], [7.282, 1.93, 22.694], [10.43, 3.188, 18.855], [8.547, 1.362, 13.154], [9.006, 1.834, 19.359], [5.533, 1.605, 24.511], [2.032, 9.667, 24.437], [2.017, 3.414, 20.838], [9.086, 8.54, 20.642], [3.776, 9.701, 22.484], [4.851, 6.791, 14.417], [0.503, 8.169, 18.926], [3.592, 2.8, 14.264], [5.476, 8.486, 20.819], [8.92, 2.667, 14.44], [2.63, 0.086, 16.07], [6.824, 3.15, 11.561], [0.087, 3.249, 13.619], [1.934, 9.793, 14.416], [9.603, 7.388, 13.95], [4.741, 0.582, 17.579], [9.472, 10.172, 16.682], [9.086, 8.442, 17.044], [3.972, 4.6, 14.517], [5.036, 7.139, 17.068], [6.836, 5.274, 18.207], [9.038, 7.388, 18.839], [5.417, 0.447, 20.279], [5.057, 4.527, 15.983], [2.043, 7.005, 19.39], [6.98, 4.407, 16.532], [2.318, 5.39, 14.914], [5.592, 5.67, 20.478], [7.053, 6.193, 15.723], [0.716, 6.636, 14.697], [3.375, 8.723, 13.605]]}, "structure_after_r2SCAN": {"cell_angstrom": [10.5, 10.5, 30.0], "elements": "Si O O O O Si O Si O O O O O O O O Si O O O O Si Si O Si Si Si Si O O O O O O O O O Si O O O Si Si O O O Si O Si Si Si Si O O Si O O O O O O O Si Si O O Si Si O Si O O O O O O O Hf O O O O O O Hf Hf Hf Hf Hf Hf Hf O O Hf Hf Hf Hf Hf Hf Hf Hf Hf Hf O O O O O Hf O O O Hf O O Hf O O O O O O O O O O O O O Hf O O Hf O O O O O Hf O O O O O O O O O Sc O O O Ta O O Ta O Ta O O Sc O O Ta Ta O O O Ta O", "tags": "00000110011001011111111110001000100000011011111001110100100101001111111022111212111212111222212111111221221221112122111222122212221122221112211211111111111111111111111111", "positions_angstrom": [[9.438, 1.567, 7.625], [3.667, 6.087, 7.784], [10.252, 8.343, 6.004], [7.912, 2.169, 7.778], [0.241, 3.894, 8.906], [2.005, 5.688, 11.752], [5.248, 0.785, 13.985], [0.986, 3.529, 7.533], [6.335, 0.138, 7.539], [7.024, 5.664, 11.804], [5.533, 7.844, 12.014], [3.45, 8.221, 9.308], [4.907, 9.695, 5.648], [0.828, 1.889, 11.34], [9.073, 8.654, 8.504], [2.08, 4.083, 12.058], [0.611, 3.301, 12.114], [6.924, 0.436, 11.15], [1.374, 5.903, 10.28], [2.642, 0.668, 13.129], [3.449, 6.358, 11.996], [6.334, 6.886, 10.967], [8.36, 0.186, 11.849], [1.129, 6.297, 12.943], [-0.037, 5.129, 9.906], [6.342, 1.71, 7.895], [2.511, 9.424, 8.718], [1.383, 8.343, 6.208], [0.574, 9.245, 12.948], [2.467, 2.821, 7.655], [5.47, 8.047, 7.588], [5.261, 2.635, 7.078], [7.45, 3.812, 13.955], [9.355, 0.16, 6.844], [1.267, 4.969, 6.859], [10.402, 2.577, 6.769], [9.43, 6.233, 9.244], [3.481, 10.419, 6.059], [10.253, 1.352, 9.019], [1.696, 10.27, 9.861], [5.348, 6.432, 9.754], [2.72, 5.62, 6.538], [5.948, 7.199, 15.34], [10.079, 4.319, 11.293], [5.788, 1.924, 9.391], [5.091, 4.471, 13.012], [4.019, 1.489, 13.192], [7.583, 8.795, 6.259], [6.082, 9.27, 6.724], [6.031, 1.785, 10.958], [4.229, 7.482, 12.873], [8.984, 7.683, 9.788], [2.229, 6.995, 5.774], [9.63, -0.107, 10.87], [9.071, 9.065, 6.915], [2.196, 9.582, 5.489], [10.201, 5.919, 16.305], [1.453, 8.596, 7.814], [3.56, 4.339, 5.871], [7.453, 7.783, 10.262], [3.37, 10.364, 7.7], [9.858, 7.805, 11.151], [4.518, 7.212, 8.597], [3.714, 2.834, 6.558], [6.497, 2.445, 16.417], [8.35, 9.326, 12.736], [9.707, 8.426, 12.645], [6.636, 4.281, 12.582], [7.937, 0.224, 18.114], [0.418, 0.707, 10.309], [4.583, 1.735, 11.702], [3.457, 1.497, 5.628], [0.628, 9.404, 22.009], [4.132, 1.63, 22.217], [9.05, 3.552, 16.098], [0.281, 10.584, 15.143], [2.315, 8.335, 20.422], [7.631, 0.157, 23.598], [10.61, 0.164, 17.987], [7.627, 9.403, 22.01], [4.21, 2.574, 18.381], [5.868, 2.892, 20.323], [1.546, 8.046, 15.248], [5.879, 6.564, 24.028], [7.667, 4.368, 19.875], [4.13, 0.156, 23.596], [7.654, 9.401, 19.816], [4.15, 4.012, 19.884], [0.659, 4.264, 19.911], [2.379, 7.995, 22.493], [9.38, 2.748, 22.513], [9.378, 4.122, 23.982], [2.381, 1.307, 24.033], [5.754, 6.812, 18.641], [5.88, 7.994, 22.493], [0.598, 9.444, 19.795], [2.985, 1.119, 17.328], [6.179, 0.188, 15.525], [6.042, 1.729, 18.422], [0.679, 4.023, 16.592], [4.147, 9.533, 19.935], [7.629, 5.414, 23.608], [4.129, 5.414, 23.607], [2.174, 5.74, 20.479], [9.379, 6.563, 24.028], [5.878, 9.368, 23.96], [7.768, 2.77, 18.66], [2.377, 4.122, 23.982], [5.881, 2.746, 22.514], [2.004, 2.578, 16.481], [8.168, 0.59, 15.442], [3.955, 5.531, 18.561], [0.629, 5.413, 23.606], [2.595, 0.093, 19.108], [4.128, 4.154, 22.028], [0.63, 0.157, 23.596], [9.443, 0.214, 20.314], [7.56, 7.837, 18.522], [1.391, 5.23, 18.15], [0.628, 4.155, 22.027], [5.879, 4.122, 23.982], [7.63, 4.156, 22.027], [3.964, 8.014, 18.663], [0.63, 1.632, 22.218], [9.382, 9.367, 23.961], [2.378, 6.563, 24.026], [6.297, 8.762, 15.093], [4.13, 6.878, 22.211], [0.628, 6.877, 22.21], [9.38, 7.993, 22.493], [9.383, 5.437, 19.502], [9.456, 3.034, 20.478], [2.381, 2.746, 22.513], [9.38, 1.306, 24.035], [7.629, 6.877, 22.21], [7.632, 1.632, 22.219], [10.719, 3.008, 18.324], [8.678, 1.458, 12.71], [9.377, 1.63, 18.95], [5.882, 1.306, 24.035], [2.381, 9.369, 23.962], [2.351, 3.104, 20.363], [9.452, 8.241, 20.206], [4.125, 9.402, 22.008], [4.697, 6.707, 14.28], [0.84, 7.837, 18.462], [3.581, 2.749, 14.133], [5.87, 8.224, 20.357], [8.984, 2.392, 14.287], [2.796, -0.115, 15.809], [6.798, 3.101, 11.501], [0.165, 3.218, 13.67], [1.95, 9.769, 14.203], [9.534, 7.361, 13.87], [5.004, 0.391, 17.16], [9.542, 10.154, 16.42], [9.318, 8.394, 16.576], [3.881, 4.546, 14.483], [5.296, 7.104, 16.772], [7.123, 5.119, 17.804], [9.424, 7.006, 18.134], [5.854, 0.155, 19.742], [5.076, 4.451, 15.808], [2.431, 6.749, 18.969], [7.19, 4.257, 16.079], [2.07, 5.132, 15.168], [5.961, 5.408, 20.122], [7.104, 6.059, 15.253], [0.558, 6.614, 14.734], [3.342, 8.699, 13.356]]}, "run_times": ["melt and quench of 2 cells with the learned potential PET-MAD, 64 runs (170 atoms): 2,195 to 5,505 s each on 4 vCPUs (AMD EPYC, Intel Xeon).", "r²SCAN relaxation, 126 runs (170 atoms): 146 to 971 s each on 16 vCPUs (AMD EPYC, Intel Xeon).", "HSE06 single point, 4 runs (170 atoms): 446 to 531 s each on 16 vCPUs (AMD EPYC)."]}